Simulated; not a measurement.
{"formula": "V3Ga", "space_group": "Cmcm", "property": "magnetic ground state among collinear orders", "method": {"name": "r²SCAN", "program": "dft", "known_error": "On metals of V to Ni other than oxides and halides in our tests, it told rightly whether a magnet has a net moment or is an antiferromagnet in 82 of 96, made strong magnets' net moments 14% too large on average, and gave moments to 13 of 22 that have no magnetic order. Its competing phases and elements may have used any of our builds. Put on one zero, their energies agreed within 0.13 meV per atom in nine of ten, but about one magnetic run in fifty ended in another state."}, "notes": ["The moments are spins alone, and a site's is that within a sphere whose radius is about 0.4 of its atom's shortest bond.", "A label such as V2 counts that element's sites, in the structure's order.", "Plain r²SCAN's moments in the antiferromagnetic metals that we tested were about right where the measured ones are large, but 1 to 2 μB too high where those are about 2 μB or less. Plain r²SCAN also gives moments, small or large, to many metals that have no magnetic order."], "caution": "Some of these results are doubtful; see the notes after them.", "structure": {"cell": {"a": 5.756, "b": 8.804, "c": 4.288}, "sites": [["V", "4c", 0, 0.1321, 0.25], ["V", "8g", 0.2479, 0.3929, 0.25], ["Ga", "4c", 0, 0.6533, 0.25]], "relaxed_in": "r²SCAN", "starting_structure": "a calculated one from the Open Quantum Materials Database"}, "values": {"magnetic_order": "antiferromagnetic", "kind_of_order_is_decided_in_this_method": true, "net_moment_μB_per_formula_unit": 0.0, "site_moments_μB": {"V2": [0.78, -0.78]}, "list_of_orders": [{"order": "the ground state's order (spins opposed in 1/3 of the V2–V2 pairs at 2.84 Å)", "energy_meV_per_magnetic_atom": -12.1}, {"order": "spins opposed in all of the V2–V2 pairs at 2.84 Å (0.3 μB on V)", "energy_meV_per_magnetic_atom": -0.1}, {"order": "no moments", "energy_meV_per_magnetic_atom": 0}]}, "ground_state": {"method": "r²SCAN", "program": "dft", "energy_above_hull_meV_per_atom": 29}, "notes_on_the_results": {"notes": ["By their coarse meshes of k-points, the list's energies can be several meV off.", "The crystal lies 29 meV per atom above another structure of this formula, one from our own calculations in space group Fm-3m.", "Spins are opposed in 1/3 of the V2–V2 pairs at 2.85 Å and in all at 2.90 Å. The spins form (110) layers 1.0 to 1.4 Å apart, two up and two down.", "This is the lowest state found from nine collinear starts. The list's distances and energies, per magnetic atom, are from rougher runs with fewer k-points, on the structure relaxed from parallel spins. With the two compared states relaxed and with the full k-points, this state lies 14.0 meV per magnetic atom below the state without moments. The atoms that count as magnetic here are 2/3 of the V."]}}